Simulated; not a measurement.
{"formula": "Cs2NaTiOF5", "space_group": "I4mm", "property": "effective masses", "method": {"name": "r²SCAN without spin–orbit coupling or phonons, as the bare bands' conductivity masses, averaged over each edge's carriers at 300 K", "program": "The DFT code and BoltzTraP2 26.3.1"}, "notes": ["A carrier's mass is the harmonic mean over directions.", "The distance to the next band is the least at one k-point, among the states within 0.1 eV of the edge.", "A density-of-states mass gives the effective density of states at 300 K, and can lie under the conductivity mass where a band isn't parabolic.", "Values are capped at 50 mₑ. A heavier mass is only rough, and the interpolation's noise can make it far too light.", "Coordinates of k are in the reciprocal axes of the conventional cell.", "The remaining notes are on the crystal's structure and ground state.", "In a wide-gap oxide of Ti, V, Nb, Ta, Mo or W, the gap in r²SCAN is typically 0 to 15% below the measured edge of absorption, by our tests."], "caution": "Some of these results are doubtful; see the notes after them.", "structure": {"cell": {"a": 6.206, "c": 8.706}, "sites": [["Cs", "4b", 0, 0.5, 0], ["Na", "2a", 0, 0, 0.2505], ["Ti", "2a", 0, 0, 0.733], ["O", "2a", 0, 0, 0.5382], ["F", "2a", 0, 0, 0.9789], ["F", "8c", 0.2215, 0.2215, 0.7559]], "relaxed_in": "r²SCAN", "starting_structure": "a calculated one from the Open Quantum Materials Database"}, "values": {"electron_mass_mₑ": 30, "electron_masses_by_direction_mₑ": {"in the ab plane": 20, "along c": "over 50"}, "electron_density_of_states_mass_mₑ": 20, "effective_density_of_conduction_states_at_300_K_per_cm3": 2.2e+21, "conduction_bottom_at": "zone-boundary point k = (0, 0, 1)", "distance_to_the_next_conduction_band_eV": 0.71, "hole_mass_mₑ": 4.1, "hole_masses_by_direction_mₑ": {"in the ab plane": 2.7, "along c": "over 50"}, "hole_density_of_states_mass_mₑ": 18, "effective_density_of_valence_states_at_300_K_per_cm3": 2e+21, "valence_top_at": "zone-boundary point k = (0, 0, 1)", "distance_to_the_next_valence_band_eV": 0.0}, "ground_state": {"method": "r²SCAN", "program": "dft", "energy_above_hull_meV_per_atom": 0, "magnetic_order": "none"}, "notes_on_the_results": {"notes": ["Electrons, whose edge lies at the zone-boundary point k = (0, 0, 1): 20.3 mₑ in the ab plane and 850 along c, with a harmonic mean of 30.1. Their density-of-states mass, with all bands and valleys, is 20.0 mₑ. At the edge's own wavevector, the next band lies 0.99 eV higher. Among the states within 0.1 eV of the edge, that vertical distance falls to about 0.71 eV.", "Holes, whose edge lies at the zone-boundary point k = (0, 0, 1): 2.73 mₑ in the ab plane and 150 along c, with a harmonic mean of 4.05. Their density-of-states mass, with all bands and valleys, is 18.5 mₑ. Two bands meet at the edge, to within 5 meV."], "on_the_method": {"known_error": "We have no test on bands as narrow as its electrons' and holes', whose masses depend strongly on the functional, and whose real carriers often hop as small polarons."}}, "run_times": {"this_property": ["r²SCAN single point with band energies, 2 runs (10 atoms, 75 k-points): 6 s (bands at 1 k-point) and 10 s (bands at 40 k-points) on 4 vCPUs (Intel Xeon).", "r²SCAN single point with band energies, 4 runs (10 atoms, 75 k-points): from 11 s (bands at 220 k-points) to 28 s (bands at 320 k-points) on 16 vCPUs (Intel Xeon), summing to 86 s.", "BoltzTraP2, band interpolation and Boltzmann transport (10 atoms, 3 bands, 485 irreducible k-points): 5 s on 4 vCPUs (AMD EPYC).", "Together these used 24 vCPU-minutes."]}}